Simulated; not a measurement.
{"formula": "Sc8Ga2Sn", "space_group": "C2/m", "property": "magnetic ordering temperature, exchange couplings and magnons", "method": {"name": "r²SCAN linear response, with a classical Monte Carlo", "program": "The DFT code and UppASD 6.0.2"}, "notes": ["The spins are turned slightly, with all the electrons free to relax, and the energy is mapped on E = −Σ J e·e over pairs of unit vectors, so a positive J favours parallel spins.", "The response is on a k-mesh of 384 points, with 122 empty bands and a smearing of 0.1 eV.", "The model leaves out anisotropy, which can hold a collinear order against a small gain.", "The Curie–Weiss temperature is much rougher than an ordering temperature, and can have the wrong sign where couplings compete.", "A coupling's neighbours are the number of such pairs that an atom of its first site has, on average.", "An element's sites are numbered as they come in the structure.", "The values leave out spin–orbit coupling."], "caution": "Some of these results are doubtful; see the notes after them.", "values": {"curie_temperature_K": null, "mean_field_temperature_K": 314, "curie_weiss_temperature_K": 313, "model_keeps_the_order": false, "magnon_bandwidth_meV": null, "mean_spins_with_what_they_induce_μB": {"Sc1": 0.49, "Sc3": 0.48, "Sc4": 0.76}, "chief_couplings": [{"pair": "Sc1–Sc4", "distance_Å": 3.08, "neighbours": 2, "J_meV": 20.4}, {"pair": "Sc1–Sc4", "distance_Å": 3.57, "neighbours": 2, "J_meV": 5.2}, {"pair": "Sc3–Sc4", "distance_Å": 3.21, "neighbours": 1, "J_meV": 26.1}, {"pair": "Sc3–Sc4", "distance_Å": 3.35, "neighbours": 1, "J_meV": 7.5}, {"pair": "Sc1–Sc3", "distance_Å": 3.23, "neighbours": 2, "J_meV": 10.6}, {"pair": "Sc1–Sc3", "distance_Å": 3.29, "neighbours": 1, "J_meV": 0.48}, {"pair": "Sc4–Sc4", "distance_Å": 3.29, "neighbours": 1, "J_meV": 4.8}, {"pair": "Sc4–Sc4", "distance_Å": 4.48, "neighbours": 1, "J_meV": 9.3}, {"pair": "Sc1–Sc1", "distance_Å": 4.6, "neighbours": 2, "J_meV": -7.7}]}, "structure": {"cell": {"a": 15.568, "b": 4.604, "c": 7.494, "beta": 116.24}, "sites": [["Sc", "4i", 0.1038, 0, 0.4613], ["Sc", "4i", 0.1807, 0, 0.9336], ["Sc", "4i", 0.3346, 0, 0.7621], ["Sc", "4i", 0.4634, 0, 0.2576], ["Ga", "4i", 0.2989, 0, 0.3425], ["Sn", "2a", 0, 0, 0]], "relaxed_in": "r²SCAN", "starting_structure": "a calculated one from the Alexandria database"}, "ground_state": {"method": "r²SCAN", "program": "dft", "energy_above_hull_meV_per_atom": 61, "magnetic_order": "ferromagnetic", "kind_of_order_is_decided_in_this_method": false}, "notes_on_the_results": {"notes": ["In this calculation it is a metal.", "All of one atom's couplings add up to: Sc1 +55.5, Sc3 +60.7, Sc4 +111 meV. The model fades them out between 7 and 14 Å, and each sum is of the faded ones, though the chief couplings are given whole.", "Cooled in UppASD, the model ends in a spiral with a period of about 29 Å, 0.35 meV per spin below this order. That gain is 0.9% of the cooled state's energy. In that state the Sc1–Sc4 pairs at 3.57 Å that are parallel in this order have a mean cosine of +0.76, and the Sc3–Sc3 pairs at 5.77 Å that are parallel in this order have a mean cosine of −0.33.", "In a classical Monte Carlo (UppASD) the cooled state orders at 120 K, against 314 K in mean field. Since that state isn't the collinear order that was calculated, only the mean-field figure, which is nearly the same for both, is given as a value. Moments this small change their size as they turn, which the model leaves out, so the temperatures may be wrong by a factor of two or more.", "The remaining notes are on the crystal's structure and ground state.", "The magnetic order is undecided, since the lowest states are too close to rank with confidence. DFT often gives a metal weak moments that the real one lacks, so this one's may not be real."]}, "run_times": {"this_property": ["r²SCAN single point (11 atoms, 72 k-points, spin-polarised, light settings): 13 s on 4 vCPUs (AMD EPYC).", "r²SCAN single point with exchange couplings (11 atoms, 384 k-points, spin-polarised): 64 min on 16 vCPUs (AMD EPYC).", "UppASD, classical Heisenberg Monte Carlo temperature scan with the model's ground state (6 spins and 860 couplings per cell, supercells of some thousands of spins): 77 s on 16 vCPUs (AMD EPYC).", "Together these used 17 vCPU-hours."]}}